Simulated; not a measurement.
{"formula": "NiAsF", "space_group": "P2_1", "property": "Bader charges", "method": {"name": "r²SCAN, with Bader's analysis of the density", "program": "our DFT code", "known_error": "In our tests on over 100 crystals, our DFT code's and VASP's mean charges of an element differed by 0.01 e in the median, and by about 0.3 e at most, in perchlorates, where our DFT code's match a calculation with all the electrons."}, "notes": ["A Bader charge is not an oxidation state: in a salt it's usually smaller, and in an alloy it also counts how the atoms share the space.", "Our own script averages the atoms' charges, and gives any maximum of the density on a bond between two like atoms of a non-metal or metalloid to those atoms.", "The remaining notes are on the crystal's structure and ground state.", "r²SCAN can choose the wrong magnetic order, or give one to a crystal that really has none."], "caution": "The crystal's structure or ground state is in some doubt; see the notes after the results.", "values": {"mean_charges_e": {"Ni": 0.87, "As": -0.12, "F": -0.75}, "mean_basin_volumes_Å3": {"Ni": 10.9, "As": 20.0, "F": 12.2}}, "structure": {"cell": {"a": 3.45, "b": 4.258, "c": 5.875, "beta": 93.43}, "sites": [["Ni", "2a", 0.2276, 0, 0.2961], ["As", "2a", 0.298, 0.699, 0.9623], ["F", "2a", 0.2489, 0.3188, 0.5391]], "relaxed_in": "r²SCAN", "starting_structure": "a calculated one from the Open Quantum Materials Database"}, "ground_state": {"method": "r²SCAN", "program": "our DFT code", "energy_above_hull_meV_per_atom": 349, "magnetic_order": "antiferromagnetic"}, "notes_on_the_results": {"notes": ["The remaining notes are on the crystal's structure and ground state.", "The crystal's relaxation began in space group Pmn2_1 with 6 atoms in the primitive cell, and didn't keep that symmetry.", "Against the structure on which the magnetic orders were first compared, the lowest one's relaxation strains the crystal by up to 5.2% and shifts atoms by up to 0.16 Å.", "Without a U, the gap in r²SCAN of a compound with moments on an open d shell can be several times too narrow."]}, "run_times": {"this_property": ["Our DFT code, r²SCAN single point with Bader charges (12 atoms, 252 k-points, spin-polarised): 35 s on 16 vCPUs (AMD EPYC)."]}}